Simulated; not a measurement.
{"material": "amorphous Ta₂O₅", "nominal_atomic_percent": {"O": 71.43, "Ta": 28.57}, "how_its_cells_were_made": "The learned potential PET-MAD-S 1.6 cooled 6 melts of about 98 atoms (starting temperature 3800 to 4500 K) at 83 to 98 K/ps, with its pressure corrected to DFT's, to 45% of their starting temperature, and then to 300 K in a few ps. VASP, in r²SCAN+rVV10 without spin, then relaxed each glass's atoms and volume at 0 K. Springs kept the hot anions from pairing. So fast a quench leaves more disorder than a real glass has, and the composition may really crystallise or unmix.", "cell": "Number 1 of 6. One cell's values scatter about the glass's.", "atoms_in_the_cell": {"O": 70, "Ta": 28}, "structure": {"method": "A learned potential's quench, last relaxed in r²SCAN+rVV10 by our DFT code.", "cubic_cell_side_angstrom": 11.154, "positions_angstrom": {"O": [[9.81, 9.39, 9.46], [6.76, 4.03, 10.98], [1.13, 10.14, 9.41], [4.88, 2.08, 0.77], [2.79, 5.82, 9.1], [9.96, 2.53, 6.29], [6.97, 0.34, 11.14], [8.09, 5.23, 9.41], [9.22, 2.87, 9.05], [8.83, 6.72, 4.64], [10.97, 10.92, 5.12], [2.56, 8.37, 10.18], [2.39, 4.95, 0.92], [1.04, 6.64, 11.0], [6.3, 6.46, 2.74], [9.91, 11.12, 0.36], [3.62, 8.18, 7.37], [0.04, 8.7, 3.16], [1.21, 3.95, 4.93], [3.16, 3.11, 9.78], [1.82, 8.86, 5.27], [8.95, 10.83, 2.72], [6.89, 6.98, 8.43], [5.66, 2.28, 9.07], [9.73, 4.88, 0.28], [7.28, 3.33, 7.08], [0.92, 9.44, 0.71], [0.83, 3.0, 7.64], [5.11, 1.59, 6.72], [4.66, 5.19, 11.05], [10.23, 8.07, 0.35], [3.77, 10.77, 0.24], [7.1, 6.88, 0.3], [6.69, 8.85, 3.73], [8.14, 9.35, 0.69], [3.21, 6.1, 5.67], [9.74, 1.9, 3.54], [2.26, 0.46, 4.54], [8.8, 2.32, 0.82], [8.38, 0.49, 8.6], [0.31, 11.12, 2.43], [1.19, 8.16, 7.95], [11.02, 5.69, 2.47], [6.37, 6.69, 5.51], [4.89, 7.33, 9.83], [4.39, 10.0, 8.93], [8.84, 7.93, 7.03], [5.55, 9.23, 1.51], [3.34, 3.68, 7.1], [8.74, 9.59, 4.97], [4.66, 10.42, 5.14], [6.91, 9.41, 9.36], [5.38, 4.69, 8.71], [5.44, 0.24, 2.81], [0.4, 6.76, 5.14], [8.04, 0.88, 5.85], [0.69, 4.18, 10.06], [5.23, 4.41, 5.59], [3.65, 2.36, 4.73], [10.4, 6.87, 9.11], [4.26, 7.82, 3.95], [0.24, 2.91, 1.39], [9.62, 5.16, 6.92], [6.35, 8.99, 6.69], [3.87, 4.86, 3.5], [2.92, 9.77, 2.75], [8.96, 7.98, 2.5], [1.13, 5.46, 7.24], [2.64, 0.02, 7.19], [3.43, 7.59, 1.26]], "Ta": [[5.36, 3.44, 7.25], [3.72, 0.73, 5.8], [8.96, 6.41, 8.13], [3.07, 6.42, 10.9], [0.52, 4.79, 0.78], [10.39, 6.98, 3.66], [6.28, 5.93, 10.02], [1.22, 10.21, 4.01], [2.58, 9.65, 8.36], [8.53, 1.99, 7.39], [2.76, 9.3, 0.84], [10.22, 1.46, 1.78], [5.5, 8.56, 8.33], [0.27, 8.35, 10.01], [0.0, 4.06, 6.38], [9.24, 0.23, 4.55], [10.09, 9.52, 1.56], [4.94, 9.55, 3.48], [1.98, 4.16, 8.71], [4.93, 3.24, 10.44], [8.34, 10.41, 10.04], [5.16, 6.17, 4.18], [1.89, 7.25, 6.37], [7.16, 8.05, 1.77], [3.16, 4.11, 5.07], [7.69, 8.14, 5.55], [8.62, 3.67, 10.64], [5.42, 0.28, 0.95]]}}, "density": {"method": "The volume that VASP's r²SCAN+rVV10 gave after the learned potential's quench.", "known_error": "It was 4% from the measured density (root mean square) in 45 oxide glasses and dense films.", "g_per_cm3": 7.4}, "thermal_conductivity": {"method": "Calculated by the harmonic theory of Allen and Feldman, in r²SCAN+rVV10 without spin, by our plane-wave PAW DFT code. That relaxed the cell's atoms again at its volume, to 0.003 eV/Å, and found its force constants by perturbation theory, at 500 eV and Γ. They were interpolated to 4×4×4 wavevectors, with the long-ranged forces of the Born charges. A mode's diffusivity sums its couplings to the others by the heat flux, and we gave that sum's delta function a Gaussian's standard deviation of 1.2 meV, which is four spacings of the lower half of the modes. The modes have Bose–Einstein statistics, and the structure is frozen at every temperature. Anharmonicity, the long free paths of sound waves, any electrons' heat and a film's interfaces are left out.", "known_error": "It usually reads low, and it failed its check on films. For about 55 bulk oxide glasses at room temperature, it gave a median 0.8 of the measured value, and 0.65 to 1.1 for eight in ten. About a quarter of those were measured as diffusivities, which we multiplied by our own heat capacities. For 19 oxide and nitride films the median was 0.8 too, but that range was 0.5 to 1.6, and it predicted the changes between one laboratory's films no better than assuming none. In–Zn and In–Ga–Zn oxides read 0.45 to 0.75, and no oxide of Hf or Zr could be checked. Other temperatures are nearly unchecked, and the cold values can be much lower still, as Si₃N₄'s was at 100 K.", "at_300_k_w_per_m_k": 0.623, "along_x_y_and_z_at_300_k_w_per_m_k": [0.674, 0.589, 0.606], "by_temperature_w_per_m_k": {"100 K": 0.323, "150 K": 0.435, "200 K": 0.516, "250 K": 0.577, "300 K": 0.623, "400 K": 0.683, "500 K": 0.719, "600 K": 0.741}}, "dielectric_response": {"method": "Perturbation theory in r²SCAN+rVV10 by our DFT code, on a shifted 2×2×2 mesh, with the ions' part from the harmonic modes at Γ. One soft mode can dominate that part in a cell.", "known_error": "These weren't themselves checked against measurements. In 356 oxide cells both constants were a median 2% above those of a method in VASP, whose static constant erred by about 25% against measured oxides. That one was 1.6 to 1.8 times too high for five of nine films with much La or Zr, and only 0.4 to 0.6 of the four highest measured constants, those of Nb₂O₅, SrTa₂O₆, LaLuO₃ and a bismuth borate.", "electronic_dielectric_constant": 4.26, "static_dielectric_constant": 26.3, "mean_born_charges_e": {"O": -2.5, "Ta": 6.24}}, "run_times": ["r²SCAN+rVV10 relaxation, perturbation theory with a field and Allen–Feldman sums in our DFT code (98 atoms): 522 s on 16 vCPUs (AMD EPYC)."]}